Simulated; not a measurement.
{"formula": "Mg2Ge", "space_group": "Fm-3m", "property": "Seebeck coefficient against doping and temperature", "of": {"carriers": "electrons"}, "method": {"name": "Boltzmann equation at a constant relaxation time, on HSE06's bands with spin–orbit coupling, as our own script fitted them to its levels and r²SCAN's", "program": "The DFT code and BoltzTraP2 26.3.1", "known_error": "In our tests on 16 doped crystals with gaps under 1 eV in r²SCAN, it missed 66 measured coefficients by 20 μV/K in the median, and nine in ten by under 70."}, "notes": ["BoltzTraP2 interpolated the bands from 198 k-points that symmetry leaves distinct, and misses further points near the edges by about 1 meV.", "The undoped values hang on the gap, and the coefficient above all on the assumption that electrons and holes have the same relaxation time. At 300 K they hold only for a perfect crystal, since a real one's defects can outnumber so few carriers.", "Each mass is that of one parabolic band with as many electrons and the same conductivity or Seebeck coefficient. Those are of the electrons alone, and count the undoped crystal's own among them.", "While one sign of carrier conducts, the coefficient depends on how the relaxation time changes with energy, and not on its length. The second set of values has scattering in proportion to the density of states, which in doped crystals missed measurements by more, nearly always falling short, and sometimes had the wrong sign.", "Doping only moves the Fermi level in the static crystal's bands, which is crude at 10²¹ per cm³. Phonon drag and polarons are left out, and whether the crystal can be so doped or so heated isn't calculated."], "caution": "Some of these results are doubtful; see the notes after them.", "values": {"net_doping_per_cm3": [1e+18, 1e+19, 1e+20, 1e+21], "seebeck_coefficient_microvolt_per_K": {"300 K": [-417, -226, -81, -31], "600 K": [-336, -320, -151, -62], "900 K": [-80, -260, -206, -93]}, "seebeck_coefficient_with_scattering_by_density_of_states_microvolt_per_K": {"300 K": [-362, -175, -43, -12], "600 K": [-368, -258, -93, -25], "900 K": [-209, -257, -135, -40]}, "conductivity_over_relaxation_time_1e18_per_ohm_m_s": {"300 K": [0.11, 1.1, 9.7, 81], "600 K": [0.15, 1.0, 9.3, 81], "900 K": [0.88, 1.3, 9.0, 82]}, "undoped_seebeck_coefficient_microvolt_per_K": {"300 K": -192, "600 K": -79, "900 K": -46}, "undoped_seebeck_coefficient_with_scattering_by_density_of_states_microvolt_per_K": {"300 K": -425, "600 K": -268, "900 K": -193}, "undoped_conductivity_over_relaxation_time_1e18_per_ohm_m_s": {"300 K": 0.00044, "600 K": 0.1, "900 K": 0.86}, "undoped_carriers_of_each_sign_per_cm3": {"300 K": 2500000000000000.0, "600 K": 6.3e+17, "900 K": 5.4e+18}, "fermi_level_above_the_conduction_band_bottom_eV": {"300 K": [-0.06, 0.01, 0.13, 0.46], "600 K": [-0.17, -0.06, 0.1, 0.45], "900 K": [-0.18, -0.13, 0.07, 0.44]}, "conductivity_mass_in_electron_masses": {"300 K": [0.26, 0.26, 0.29, 0.35], "600 K": [0.28, 0.28, 0.3, 0.35], "900 K": [0.3, 0.3, 0.31, 0.35]}, "seebeck_mass_in_electron_masses": {"300 K": [0.55, 0.56, 0.61, 1.0], "600 K": [0.61, 0.61, 0.67, 1.1], "900 K": [0.69, 0.69, 0.74, 1.1]}, "highest_power_factor_over_relaxation_time_1e10_W_per_m_K2_s": {"300 K": 7.6, "600 K": 32, "900 K": 70}, "doping_at_that_power_factor_per_cm3": {"300 K": 1e+21, "600 K": 1e+21, "900 K": 1e+21}, "seebeck_coefficient_at_that_power_factor_microvolt_per_K": {"300 K": -31, "600 K": -62, "900 K": -93}, "with_a_coefficient_of_at_least_100_microvolt_per_K": {"highest_power_factor_over_relaxation_time_1e10_W_per_m_K2_s": {"300 K": 6.8, "600 K": 24, "900 K": 65}, "doping_at_that_power_factor_per_cm3": {"300 K": 4e+19, "600 K": 3e+20, "900 K": 8e+20}, "seebeck_coefficient_at_that_power_factor_microvolt_per_K": {"300 K": -131, "600 K": -101, "900 K": -100}}, "gap_of_these_bands_eV": 0.44}, "structure": {"cell": {"a": 6.367}, "sites": [["Mg", "8c", 0.25, 0.25, 0.25], ["Ge", "4a", 0, 0, 0]], "relaxed_in": "r²SCAN", "starting_structure": "a measured one from the Crystallography Open Database"}, "ground_state": {"method": "r²SCAN", "program": "dft", "energy_above_hull_meV_per_atom": 0, "magnetic_order": "none"}, "notes_on_the_results": {"notes": ["The bands are r²SCAN's, corrected by a fit to HSE06's own levels at 58 k-points. Near the edges the fit misses a point that is left out of it by about 1 meV, on average.", "The bands have a gap of 0.44 eV, against a gap of 0.37 eV in r²SCAN with spin–orbit coupling.", "Within 0.3 eV of their bottom, the conduction bands have minima at X (3 valleys). Valleys with a barrier of under 15 meV between them count as one.", "The undoped crystal's own electrons and holes change the coefficient by 10 μV/K or more up to 10¹⁸ per cm³ at 600 K and up to 10¹⁹ at 900 K, and the second set's often at heavier doping and lower temperature too. Those values hang on the gap, and on giving electrons and holes the same relaxation time.", "The highest power factor is sought among the dopings of 10¹⁷ to 10²¹ per cm³ that give the coefficient the carriers' own sign, and leave the Fermi level within 0.5 eV of the gap. At 300, 600 and 900 K it is still rising at one of those limits. At 300, 600 and 900 K its coefficient is under 100 μV/K in size, so the carriers' own conduction of heat would leave a poor thermoelectric.", "The remaining notes are on the crystal's structure and ground state.", "In r²SCAN, a gap as narrow as this crystal's is often half the real one, or less."]}, "run_times": {"this_property": ["r²SCAN+SOC single point with band energies, 5 runs (3 atoms, 7×7×7 k-mesh): from 4 s (bands at 10 k-points) to 12 s (bands at 96 k-points) on 4 vCPUs (AMD EPYC), summing to 39 s.", "Gaussian-process model of a hybrid's correction to the bands, 3 runs: 1 to 2 s each on 4 vCPUs (AMD EPYC), summing to 5 s.", "HSE06+SOC single point with band energies, 2 runs (3 atoms, 5×5×5 k-mesh, light settings): 92 s (bands at 20 k-points) and 2.6 min (bands at 28 k-points) on 16 vCPUs.", "BoltzTraP2, band interpolation and Boltzmann transport (3 atoms, 5 bands, 198 irreducible k-points): 13 s on 4 vCPUs (AMD EPYC).", "BoltzTraP2, band interpolation and search for valleys (3 atoms, 5 bands, 198 irreducible k-points): 11 s on 4 vCPUs (AMD EPYC).", "Together these used 70 vCPU-minutes."]}}